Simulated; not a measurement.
{"formula": "CaPd4Ag8", "space_group": "I4/mmm", "property": "orbital make-up of the electronic states", "method": {"name": "r²SCAN, with Löwdin's projections of the states", "program": "our DFT code", "known_error": "In our tests on 61 crystals, our DFT code and VASP agreed within 0.05 eV on a centre and 1 point on a share nine times in ten, but another choice of orbitals often changes a share by 10 to 60% of itself, and typically moves a centre by 0.1 eV, or by 0.3 for an early metal's d and 0.7 for a metal's p."}, "notes": ["Our DFT code projects the states on free atoms' orbitals, made orthogonal by Löwdin's method, and our own script averages over energy, so counts and shares are approximate.", "A shell's centre is the mean energy of the middle 80% of its filled states, over all its element's atoms, and its marks are the means around their 10% and 90% points. Its count includes its share of the bonds, so a formally empty shell has one too.", "Energies are from the Fermi level, and states are counted down to −12 eV. A shell may have gaps between its marks, so its centre is a mean and needn't be a level. Weight in a distant band can pull a mark far out, and the centre too.", "Densities of states are of both spins, and are converged to about 5%, except beside narrow peaks and in dips. Those at the Fermi level are averaged over about 0.1 eV, so beside a steep edge they take in its tail.", "The empty d shell of Ca is projected on for the shares, and not for the counts.", "The d shell of Ca is wide enough to take in part of the neighbours' states, so its weight at the Fermi level can be too high."], "caution": "Some of these results are doubtful; see the notes after them.", "values": {"filled_shells": {"Pd 4d": {"electrons_per_atom": 9.5, "centre_eV": -2.38, "lower_mark_eV": -4.9, "upper_mark_eV": -1.1}, "Ag 4d": {"electrons_per_atom": 9.9, "centre_eV": -4.61, "lower_mark_eV": -5.7, "upper_mark_eV": -2.9}}, "states_at_the_fermi_level_per_eV_per_atom": 0.27, "mean_states_per_eV_per_atom_in_ranges_from_the_fermi_level": {"−1.5 to 0 eV": 0.62, "−0.3 to 0 eV": 0.27, "0 to 0.3 eV": 0.3, "0 to 1.5 eV": 0.31}, "shares_at_the_fermi_level_percent": {"Pd 4d": 27, "Ag 4d": 9, "Ca 3d": 5, "the rest": 59}, "states_at_the_fermi_level_per_eV_per_atom_of_its_element": {"Ca 3d": 0.18, "Pd 4d": 0.23, "Ag 4d": 0.041}}, "structure": {"cell": {"a": 9.288, "c": 5.437}, "sites": [["Ca", "2a", 0, 0, 0], ["Pd", "8f", 0.25, 0.25, 0.25], ["Ag", "8i", 0.3472, 0, 0], ["Ag", "8j", 0.2806, 0.5, 0]], "relaxed_in": "r²SCAN", "starting_structure": "a calculated one from the Alexandria database"}, "ground_state": {"method": "r²SCAN", "program": "our DFT code", "energy_above_hull_meV_per_atom": 48, "magnetic_order": "none"}, "notes_on_the_results": {"notes": ["Within 1.5 eV of the Fermi level the density of states, per eV and atom and averaged over about 0.1 eV, is highest (1.19) at the lower end of that range. Within 1.5 eV of the Fermi level it is lowest (0.27) at the Fermi level.", "The rest of the states lies in shells that aren't named, such as most elements' outer s, or in no orbital, as between the atoms. At the Fermi level it is so large that the named shells are a poor description. Most metals' empty p shells aren't projected on, so their neighbours' counts and shares take in part of that weight."]}, "run_times": {"this_property": ["Our DFT code, r²SCAN single point with density of states, 2 runs (13 atoms, 8×8×8 k-mesh, 14×14×14 k-mesh for the density of states): 60 to 67 s each on 16 vCPUs (Intel Xeon).", "Of these, the runs added for the analysis of the shells (methods run: r²SCAN) used 16 vCPU-minutes.", "Of these, the runs added for the analysis of the Fermi level (methods run: r²SCAN) used 18 vCPU-minutes.", "A calculation may also rest on runs that weren't added for it."]}}